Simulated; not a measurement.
{"material": "amorphous SiO₂/largely crystalline HfO₂ with an oxide layer of 75% Sn and 25% Tc", "family": "dipole layers between amorphous silica and largely crystalline hafnia", "design": {"dopant": "Tc", "codopant": "Sn", "share": 75}, "added_cations_1e14_per_cm2": {"Sn": 5.44, "Tc": 1.81}, "method": "Learned potentials made this structure. NEP89 quenched the two films, and PET-MAD relaxed them, and then, with every mass set to 25 u, melted the middle of the stack at 5000 K, held it at 3200 K for 4.5 ps, cooled it to 1400 K in 9 ps and then to 100 K, and relaxed it. r²SCAN at 500 eV (PAW, Γ point, dipole correction) then relaxed it for up to 12 steps, towards 0.12 eV/Å. Atoms tagged 0 stayed where the potentials put them, and those tagged 2 moved as one body. The undoped stacks' and crystalline oxides' values were calculated beforehand in the DFT code, with the same PAW files. A threshold shift is the vacuum step of a blank, which is the same stack with a layer of HfO₂, less this stack's. In trials with Tc alone, no chain of bonds joined the silica to the hafnia in 8 of 11 cells. The shift of such a cell is that of two separate faces with the oxide between them, and not of a bonded gate stack.", "check_against_measurements": "This method missed its check: for six elements, differences between mean shifts were 0.32 V off, where 0.25 was allowed and predicting no change gives 0.44. That supports a large change's direction, and not its size. The other quantities are unchecked. No measured shift was compared for Sn. No measured shift was compared for Tc.", "limits": "There is no silicon channel, gate metal or fixed charge, and the layer was put at the interface by hand. The potentials have no explicit long-range electrostatics. PET-MAD's energies favour large dipoles more than r²SCAN's do, so it probably exaggerates differences between layers. The slab's free faces can set its gap. The melt's height is fixed by an assumed volume for each oxide, which the added thickness mostly repeats.", "note": "This is one small glass. Its step scatters from glass to glass by 0.6 to 1.2 V, depending on the layer, so only the mean of many is a prediction. A state's shares are as the DFT code divides it among the atoms, and another division would give other shares.", "zero_of_the_shifts": "The blank only adds HfO₂ to HfO₂, which should shift nothing, yet its vacuum step lies 0.26 ± 0.05 V from that of the stack with no layer, for an unknown cause. So the zero of these shifts is unsure by about that much, and those from the blank were mostly more negative than the measured ones.", "threshold_shift_of_all_cells_V": {"mean": 0.016, "standard_error": 0.079, "cells": 110, "mean_from_the_stack_with_no_layer": 0.303}, "r2SCAN": {"vacuum_step_hafnia_less_silica_eV": -1.398, "slab_gap_eV": 1.598, "highest_filled_state_shares": {"Si": 0.0, "O": 0.95, "Hf": 0.04, "Tc": 0.0, "Sn": 0.0}, "lowest_empty_state_shares": {"Si": 0.0, "O": 0.48, "Hf": 0.01, "Tc": 0.49, "Sn": 0.01}, "threshold_shift_V": -0.081, "largest_force_left_eV_per_angstrom": 0.087, "dopants": {"Sn": {"effective_coordination_number": 4.85, "oxygen_bond_angstrom": 2.033, "share_of_its_oxygens_on_Si": 0.32, "share_of_its_oxygens_on_Hf": 0.56}, "Tc": {"effective_coordination_number": 3.87, "oxygen_bond_angstrom": 1.735, "share_of_its_oxygens_on_Si": 0.12, "share_of_its_oxygens_on_Hf": 0.12}}, "Si_O_Si_bridges": 43, "oxygens_on_one_Si": 10, "O_O_bonds": 0}, "structure_from_the_learned_potentials": {"cell_angstrom": [10.5, 10.5, 30.0], "elements": "Si O Si O O O O O O Si O O Si O O O Si O O O Si O O O Si O O O O O Si O Si Si Si Si Si Si O O O O O Si Si O O O Si O O Si O Si Si O O Si O Si O O O O Si O O O O O Si O O Hf O O O O O O O O Hf Hf O Hf O O Hf O O O O O O O O O Hf Hf Hf Hf Hf Hf Hf O Hf O O O O O Hf Hf Hf Hf O O O Hf O O O Hf O O O Hf O O O O O Hf Hf O O O O Hf O Hf O O O O Tc O O O O Tc O Sn O Sn O O O O Sn O O O O O O Sn Sn Sn O", "tags": "001010011000010001111111000001010000111000110110110101100110010001101110211221221112112121212112221212111221111211212211222211222212122112121221111111111111111111111111111", "positions_angstrom": [[4.132, 8.754, 5.901], [2.688, 8.373, 5.199], [0.042, 6.782, 13.496], [7.721, 10.191, 6.262], [9.896, 6.48, 12.02], [3.812, 10.216, 6.509], [1.936, 1.716, 6.02], [4.245, 2.477, 10.257], [7.647, 7.416, 12.45], [5.612, 3.394, 6.613], [0.353, 2.418, 8.109], [10.269, 0.332, 6.615], [8.254, 7.881, 8.436], [9.371, 2.93, 10.292], [8.756, 3.938, 7.872], [3.432, 5.638, 8.319], [9.342, 2.672, 8.703], [2.043, 1.137, 10.73], [5.422, 7.17, 19.013], [6.82, 2.793, 10.473], [2.33, 7.034, 11.793], [5.141, 4.838, 10.575], [7.976, 4.943, 11.35], [1.662, 6.746, 10.282], [0.407, 1.832, 6.571], [3.043, 1.366, 8.289], [9.001, 9.326, 8.419], [4.945, 4.82, 6.19], [0.233, 7.231, 5.521], [1.411, 7.482, 13.012], [9.237, 6.753, 5.959], [3.791, 7.886, 9.34], [8.638, 3.799, 6.245], [2.546, 6.866, 8.944], [3.883, 5.871, 6.764], [1.753, 7.31, 6.047], [7.574, 1.417, 13.661], [5.631, 9.161, 15.428], [4.231, 10.343, 10.134], [9.83, 2.774, 5.744], [2.514, 5.866, 5.869], [5.71, 3.415, 8.217], [0.739, 0.233, 13.121], [4.261, 8.792, 10.568], [7.04, 8.724, 6.043], [0.712, 3.008, 15.924], [9.72, 7.852, 14.403], [8.46, 1.379, 8.225], [5.485, 3.432, 9.839], [5.706, 8.507, 11.217], [4.424, 7.41, 6.789], [8.431, 6.504, 11.373], [5.634, 8.903, 5.239], [4.61, 5.072, 12.125], [8.115, 3.332, 11.275], [9.16, 6.843, 7.582], [8.917, 5.226, 5.531], [3.431, 1.186, 9.821], [8.208, 7.217, 9.914], [3.354, 1.25, 6.72], [6.888, 8.104, 7.565], [8.262, 2.577, 12.702], [7.098, 3.296, 5.948], [4.581, 2.198, 6.209], [8.854, 0.055, 7.375], [3.221, 8.4, 11.741], [5.381, 6.323, 12.784], [1.863, 7.658, 7.666], [4.812, 3.744, 12.977], [3.073, 5.614, 12.066], [6.092, 7.747, 12.605], [8.114, 7.74, 5.296], [9.106, 1.601, 24.746], [7.403, 1.176, 17.265], [7.989, 5.314, 20.982], [6.296, 1.598, 24.797], [9.106, 5.103, 24.744], [7.891, 8.4, 21.165], [1.366, 3.349, 22.985], [3.862, 8.599, 24.748], [2.68, 8.641, 21.154], [2.631, 5.338, 21.189], [3.989, 7.029, 20.676], [10.401, 10.348, 24.373], [8.8, 2.34, 18.125], [5.021, 3.264, 20.875], [3.857, 1.606, 24.742], [6.777, 3.425, 19.828], [7.734, 1.6, 23.274], [5.222, 8.757, 21.027], [3.898, 6.848, 22.788], [7.336, 10.344, 18.703], [9.112, 8.601, 24.747], [5.196, 1.335, 21.03], [3.783, 3.198, 15.518], [3.854, 5.103, 24.748], [6.296, 5.099, 24.798], [3.891, 3.356, 22.788], [9.116, 3.476, 19.981], [5.151, 6.85, 24.373], [6.657, 8.767, 19.617], [2.485, 5.101, 23.272], [1.694, 4.892, 19.501], [9.354, 6.894, 20.677], [6.597, 5.435, 19.307], [6.617, 3.35, 22.984], [10.403, 6.85, 24.369], [2.553, 1.505, 17.435], [0.123, 6.749, 18.864], [9.456, 1.694, 20.823], [0.498, 3.24, 18.973], [9.143, 3.348, 22.79], [3.951, 6.494, 17.262], [0.28, 1.872, 17.466], [7.733, 5.1, 23.273], [3.896, 10.368, 20.718], [9.146, 10.348, 22.789], [1.047, 5.1, 24.795], [8.011, 7.156, 19.006], [0.289, 0.273, 20.929], [1.046, 1.599, 24.801], [6.303, 8.601, 24.799], [6.62, 10.349, 22.981], [5.146, 3.35, 24.371], [5.535, 1.855, 17.494], [5.826, 8.631, 13.928], [6.622, 6.851, 22.987], [5.154, 10.348, 24.372], [1.37, 10.35, 22.985], [3.896, 10.346, 22.79], [10.447, 8.78, 20.446], [9.146, 6.851, 22.787], [7.06, 2.045, 15.144], [2.489, 8.601, 23.273], [2.482, 1.6, 23.274], [2.186, 1.087, 21.091], [3.559, 3.384, 19.538], [1.372, 6.852, 22.979], [5.279, 5.362, 20.835], [10.397, 3.348, 24.374], [4.604, 10.483, 15.506], [7.738, 8.6, 23.274], [1.053, 8.598, 24.796], [0.559, 0.219, 18.875], [6.066, 1.103, 13.08], [3.269, 1.265, 13.369], [9.115, 6.374, 17.372], [4.465, 9.902, 18.847], [8.536, 0.134, 13.773], [1.125, 2.903, 12.788], [9.476, 0.515, 16.462], [1.778, 1.393, 12.521], [9.578, 8.319, 17.109], [5.0, 2.255, 14.29], [7.882, 6.603, 16.25], [9.025, 9.444, 15.31], [2.862, 6.626, 18.985], [5.209, 4.924, 17.706], [10.444, 5.682, 16.584], [8.538, 4.912, 18.285], [3.994, 3.123, 17.556], [4.912, 8.127, 16.442], [3.032, 6.112, 15.547], [2.181, 8.809, 17.271], [2.478, 4.57, 17.501], [0.42, 5.371, 14.184], [7.089, 9.69, 16.0], [3.522, 10.291, 17.197], [1.732, 4.636, 15.522], [0.585, 8.724, 18.463], [10.424, 5.027, 20.607]]}, "structure_after_r2SCAN": {"cell_angstrom": [10.5, 10.5, 30.0], "elements": "Si O Si O O O O O O Si O O Si O O O Si O O O Si O O O Si O O O O O Si O Si Si Si Si Si Si O O O O O Si Si O O O Si O O Si O Si Si O O Si O Si O O O O Si O O O O O Si O O Hf O O O O O O O O Hf Hf O Hf O O Hf O O O O O O O O O Hf Hf Hf Hf Hf Hf Hf O Hf O O O O O Hf Hf Hf Hf O O O Hf O O O Hf O O O Hf O O O O O Hf Hf O O O O Hf O Hf O O O O Tc O O O O Tc O Sn O Sn O O O O Sn O O O O O O Sn Sn Sn O", "tags": "001010011000010001111111000001010000111000110110110101100110010001101110211221221112112121212112221212111221111211212211222211222212122112121221111111111111111111111111111", "positions_angstrom": [[4.132, 8.754, 5.901], [2.688, 8.373, 5.199], [-0.034, 6.922, 13.384], [7.721, 10.191, 6.262], [9.878, 6.713, 11.875], [3.812, 10.216, 6.509], [1.936, 1.716, 6.02], [4.224, 2.5, 10.265], [7.585, 7.412, 12.451], [5.612, 3.394, 6.613], [0.353, 2.418, 8.109], [10.269, 0.332, 6.615], [8.254, 7.881, 8.436], [9.367, 2.932, 10.292], [8.756, 3.938, 7.872], [3.432, 5.638, 8.319], [9.342, 2.672, 8.703], [1.926, 1.257, 10.645], [5.112, 7.287, 18.755], [6.81, 2.848, 10.447], [2.332, 6.996, 11.801], [5.11, 4.869, 10.546], [8.023, 4.976, 11.366], [1.68, 6.735, 10.287], [0.407, 1.832, 6.571], [3.043, 1.366, 8.289], [9.001, 9.326, 8.419], [4.945, 4.82, 6.19], [0.233, 7.231, 5.521], [1.414, 7.503, 13.0], [9.237, 6.753, 5.959], [3.766, 7.924, 9.305], [8.638, 3.799, 6.245], [2.546, 6.866, 8.944], [3.883, 5.871, 6.764], [1.753, 7.31, 6.047], [7.394, 1.443, 13.522], [5.419, 9.273, 15.239], [4.109, 10.367, 10.215], [9.83, 2.774, 5.744], [2.514, 5.866, 5.869], [5.71, 3.415, 8.217], [0.491, 0.394, 12.974], [4.236, 8.799, 10.547], [7.04, 8.724, 6.043], [0.468, 3.047, 15.696], [9.694, 8.014, 14.296], [8.46, 1.379, 8.225], [5.459, 3.455, 9.826], [5.722, 8.522, 11.1], [4.424, 7.41, 6.789], [8.388, 6.555, 11.343], [5.634, 8.903, 5.239], [4.582, 5.081, 12.099], [8.104, 3.368, 11.251], [9.16, 6.843, 7.582], [8.917, 5.226, 5.531], [3.382, 1.227, 9.828], [8.108, 7.221, 9.89], [3.354, 1.25, 6.72], [6.888, 8.104, 7.565], [8.188, 2.595, 12.664], [7.098, 3.296, 5.948], [4.581, 2.198, 6.209], [8.854, 0.055, 7.375], [3.285, 8.314, 11.757], [5.306, 6.372, 12.724], [1.863, 7.658, 7.666], [4.869, 3.777, 12.951], [3.019, 5.549, 12.083], [6.031, 7.779, 12.512], [8.114, 7.74, 5.296], [8.762, 1.735, 24.475], [7.155, 1.299, 17.091], [7.659, 5.439, 20.732], [5.953, 1.732, 24.525], [8.763, 5.237, 24.472], [7.563, 8.524, 20.901], [1.023, 3.483, 22.713], [3.518, 8.733, 24.476], [2.344, 8.785, 20.856], [2.3, 5.485, 20.912], [3.671, 7.16, 20.407], [10.057, 10.482, 24.101], [8.531, 2.478, 17.919], [4.725, 3.394, 20.65], [3.513, 1.74, 24.471], [6.477, 3.546, 19.579], [7.39, 1.734, 23.002], [4.891, 8.884, 20.774], [3.554, 6.982, 22.516], [7.079, 10.477, 18.526], [8.769, 8.735, 24.475], [4.889, 1.465, 20.798], [3.516, 3.238, 15.315], [3.51, 5.237, 24.476], [5.952, 5.233, 24.526], [3.548, 3.49, 22.516], [8.813, 3.595, 19.773], [4.807, 6.984, 24.102], [6.337, 8.892, 19.364], [2.142, 5.235, 23.0], [1.348, 5.049, 19.241], [9.026, 7.015, 20.428], [6.289, 5.556, 19.054], [6.273, 3.484, 22.712], [10.06, 6.984, 24.097], [2.295, 1.58, 17.247], [-0.136, 6.834, 18.638], [9.175, 1.809, 20.581], [0.212, 3.361, 18.756], [8.799, 3.482, 22.518], [3.674, 6.602, 17.012], [0.023, 1.969, 17.276], [7.39, 5.234, 23.001], [3.585, 10.514, 20.457], [8.802, 10.482, 22.518], [0.704, 5.234, 24.523], [7.702, 7.274, 18.745], [-0.027, 0.371, 20.698], [0.703, 1.733, 24.529], [5.959, 8.735, 24.527], [6.276, 10.483, 22.71], [4.802, 3.484, 24.099], [5.259, 1.954, 17.232], [5.695, 8.713, 13.774], [6.278, 6.985, 22.715], [4.81, 10.482, 24.1], [1.026, 10.484, 22.713], [3.553, 10.48, 22.519], [10.13, 8.867, 20.213], [8.803, 6.985, 22.515], [6.874, 2.07, 15.002], [2.145, 8.735, 23.002], [2.139, 1.734, 23.002], [1.864, 1.213, 20.828], [3.284, 3.496, 19.305], [1.029, 6.986, 22.708], [4.963, 5.495, 20.577], [10.053, 3.482, 24.102], [4.407, 10.616, 15.27], [7.395, 8.734, 23.003], [0.71, 8.732, 24.525], [0.283, 0.292, 18.652], [5.896, 1.147, 12.935], [3.068, 1.344, 13.25], [8.842, 6.489, 17.13], [4.209, 10.018, 18.594], [8.316, 0.127, 13.613], [0.98, 3.059, 12.668], [9.224, 0.626, 16.285], [1.582, 1.523, 12.41], [9.338, 8.422, 16.948], [4.833, 2.246, 14.212], [7.64, 6.743, 15.978], [8.803, 9.521, 15.177], [2.546, 6.773, 18.701], [4.922, 5.03, 17.462], [10.165, 5.76, 16.374], [8.249, 5.036, 18.04], [3.718, 3.219, 17.344], [4.598, 8.287, 16.224], [2.796, 6.162, 15.31], [1.893, 8.942, 17.002], [2.193, 4.67, 17.277], [0.176, 5.448, 14.01], [6.858, 9.753, 15.869], [3.27, 10.385, 16.939], [1.489, 4.676, 15.309], [0.381, 8.795, 18.282], [10.098, 5.153, 20.378]]}, "run_times": ["melt and quench of 2 cells with the learned potential PET-MAD, 64 runs (171 atoms): 4,347 to 7,940 s each on 4 vCPUs (AMD EPYC).", "r²SCAN relaxation, 126 runs (171 atoms): 133 to 1,594 s each on 16 vCPUs (AMD EPYC, Intel Xeon).", "HSE06 single point, 4 runs (171 atoms): 742 to 1,314 s each on 16 vCPUs (AMD EPYC)."]}